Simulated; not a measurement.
{"material": "amorphous Sb₃₉Te₆₁", "family": "selector and phase-change alloys", "design": {"base": "Te", "second": "Sb", "second_percent": 39, "third": null, "third_percent": 0, "fourth": null, "fourth_percent": 0}, "nominal_atomic_percent": {"Sb": 39.0, "Te": 61.0}, "method": "One cell of this glass, which learned potentials quenched from the melt and DFT then relaxed. One cell's values scatter about the glass's. The melts were cooled under a load, which was chosen to bring six trial glasses near their measured densities. So fast a quench leaves more disorder than a real glass has, and the composition may really crystallise or unmix. VASP then calculated the cells in r²SCAN+rVV10 at one k-point, without spin. A cell counts as relaxed if no force is over 0.15 eV/Å. A learned potential proposes how the ions follow a strain or a field, and directions in which it slides are pinned. That can leave one cell's modulus a fifth too high. The moduli are Voigt's averages, an upper bound. Neighbours are counted within 0.4 Å of the sum of their covalent radii but not across four-membered rings, and their means are over the atoms. The mean bond length averages each kind of bond's median. The formation energy is from the elements' crystals and molecules, whose runs had their own cutoff and k-meshes, with no correction. The electrons' responses are plain r²SCAN's. The spectrum is of independent electrons on a finer mesh, with the empty bands raised by HSE06's shift. Tauc's line is fitted where α is 100,000 to 400,000 per cm. The index is at 1550 nm, from that spectrum alone. The index leaves out the defects' absorption, below the Tauc gap or under 0.25 eV in r²SCAN. A nearly gapless cell's index can be a fifth from the others'.", "check_against_measurements": {"summary": "Against measurements on chalcogenide films and glasses, this method's mean error, and its root-mean-square error in a change, were: density 3% low and 4% (32 cases, and 1 with no value); Young's modulus 14% low and 20% (32 cases); index 7% high and 11% (18 cases); dielectric constant κ 4% high and 24% (8 cases, and 2 with no value); Tauc gap 22% low and 29% (27 cases). Over amorphous materials of all sorts, they were 1% high and 2% for 50 bond lengths, and 1% high and 13% for 53 coordination numbers. Between like materials the Tauc gap did no better than predicting no change. There were too few cases to judge dielectric constant κ. No formation energy or thermal conductivity was compared.", "properties": {"density": {"bar": "met", "least_change_taken_as_resolved": "10%"}, "Young's modulus": {"bar": "missed, with an error in a change of 20%, against a bar of 13% and 44% for predicting no change", "least_change_taken_as_resolved": "22%"}, "refractive index": {"bar": "missed, with an error in a change of 11%, against a bar of 3.5% and 22% for predicting no change", "least_change_taken_as_resolved": "13%"}, "mean bond length": {"bar": "missed, with an error in a change of 2.7% among films, against a bar of 2% and 22% for predicting no change", "least_change_taken_as_resolved": "4%"}, "mean coordination number": {"bar": "missed, with an error in a change of 13% (15% among films), against a bar of 10% and 69% for predicting no change", "least_change_taken_as_resolved": "17%"}}, "failed": {"Tauc gap, between like materials": "an error in a change of 29%, against a bar of 9% and 24% for predicting no change"}}, "atoms_in_the_cell": {"Sb": 40, "Te": 62}, "density_g_per_cm3": 5.823, "youngs_modulus_gpa": 19.664, "mean_coordination": 2.686, "mean_bond_length_angstrom": 2.897, "formation_energy_ev_per_atom": 0.002, "bulk_modulus_gpa": 17.465, "shear_modulus_gpa": 7.492, "failures": [], "structure_from_the_learned_potential": {"cubic_cell_side_angstrom": 15.121, "positions_angstrom": {"Sb": [[13.398, 11.502, 3.48], [1.173, 2.352, 4.427], [5.462, 1.692, 7.039], [10.045, 8.909, 12.038], [4.083, 8.679, 9.938], [4.519, 12.825, 7.189], [9.786, 9.481, 9.177], [9.301, 7.047, 3.539], [6.743, 12.708, 13.054], [12.415, 2.725, 4.785], [1.858, 8.495, 15.119], [13.316, 9.319, 14.377], [14.593, 12.593, 10.187], [6.913, 9.081, 6.342], [0.472, 8.943, 6.225], [8.649, 3.3, 5.35], [5.399, 3.456, 2.688], [13.819, 1.985, 10.722], [11.67, 8.333, 5.865], [10.54, 3.866, 9.168], [9.282, 11.224, 3.469], [6.153, 14.483, 10.228], [5.506, 8.956, 13.639], [11.959, 5.135, 12.51], [2.68, 4.52, 14.692], [10.91, 13.561, 11.782], [1.833, 5.883, 7.621], [14.585, 1.618, 1.099], [2.914, 12.573, 14.869], [5.171, 1.105, 14.264], [8.244, 4.135, 13.92], [0.685, 13.195, 5.922], [0.094, 6.03, 12.114], [9.593, 7.348, 0.663], [5.009, 4.41, 10.01], [0.995, 1.296, 8.867], [1.886, 6.318, 3.602], [11.291, 14.751, 2.122], [3.914, 14.482, 3.307], [2.415, 10.535, 3.598]], "Te": [[7.675, 10.545, 14.581], [13.263, 4.682, 9.543], [7.418, 2.273, 0.851], [11.406, 13.117, 4.677], [7.296, 3.559, 8.186], [10.744, 2.645, 11.969], [3.589, 8.193, 4.9], [12.855, 8.747, 11.674], [4.211, 1.608, 9.794], [5.199, 12.152, 4.516], [11.481, 9.605, 2.617], [8.151, 7.263, 8.088], [11.179, 11.763, 14.09], [0.263, 8.925, 2.504], [10.79, 4.792, 0.136], [14.159, 14.4, 7.957], [1.985, 11.423, 7.655], [8.739, 13.678, 1.524], [1.439, 13.321, 2.157], [7.392, 9.014, 2.901], [0.573, 10.566, 13.502], [7.205, 14.621, 7.55], [14.636, 4.083, 2.573], [13.848, 14.349, 12.233], [7.599, 1.274, 11.637], [0.063, 3.244, 12.963], [11.962, 7.816, 8.617], [0.741, 8.162, 8.957], [13.118, 12.888, 0.676], [4.961, 3.869, 13.181], [5.865, 10.62, 8.593], [10.19, 2.531, 2.974], [8.721, 14.776, 13.954], [14.518, 6.628, 14.861], [1.97, 4.328, 9.942], [2.695, 0.134, 6.097], [2.393, 15.111, 13.106], [11.678, 12.059, 9.512], [11.094, 1.115, 8.85], [2.785, 6.923, 12.607], [10.561, 0.962, 6.134], [7.036, 5.508, 4.261], [9.518, 6.166, 11.523], [3.177, 1.926, 1.129], [3.407, 4.175, 5.074], [13.994, 0.322, 3.608], [10.863, 4.909, 6.231], [3.826, 6.298, 1.51], [13.295, 10.659, 6.434], [2.309, 13.791, 10.606], [4.178, 11.065, 12.227], [12.089, 1.444, 14.957], [9.123, 10.86, 6.327], [8.368, 12.283, 10.77], [6.425, 1.2, 4.148], [5.359, 13.66, 0.825], [7.056, 6.379, 0.047], [4.021, 10.201, 1.296], [6.511, 7.852, 11.211], [13.951, 6.663, 5.467], [4.6, 6.572, 7.94], [14.868, 3.049, 6.812]]}}, "structure_relaxed_by_dft": {"cubic_cell_side_angstrom": 15.389, "positions_angstrom": {"Sb": [[13.655, 11.529, 3.695], [1.156, 2.442, 4.431], [5.361, 1.757, 7.552], [10.222, 9.106, 12.305], [4.254, 9.237, 10.091], [4.462, 13.101, 7.215], [10.142, 9.722, 9.403], [9.443, 7.28, 3.501], [6.969, 12.742, 13.302], [12.529, 2.84, 4.845], [1.861, 8.691, 15.365], [13.543, 9.545, 14.725], [15.1, 12.938, 10.604], [7.24, 9.207, 6.534], [0.431, 8.962, 6.327], [8.607, 3.391, 5.263], [5.418, 3.524, 2.667], [14.092, 2.175, 10.794], [11.81, 7.855, 6.155], [10.631, 3.955, 9.445], [9.573, 11.502, 3.736], [6.3, 14.493, 10.456], [5.452, 9.088, 13.894], [12.003, 5.161, 12.914], [2.834, 4.757, 14.757], [11.192, 13.529, 11.893], [2.074, 6.033, 7.587], [14.839, 1.655, 1.084], [2.912, 12.894, 15.171], [5.159, 1.199, 14.563], [8.112, 4.192, 14.229], [0.556, 13.412, 6.131], [15.369, 6.146, 12.341], [9.781, 7.37, 0.596], [5.381, 5.134, 9.967], [0.9, 1.358, 8.871], [2.029, 6.458, 3.579], [11.495, 14.918, 2.252], [3.956, 14.736, 3.266], [2.423, 10.668, 3.636]], "Te": [[7.677, 10.568, 14.9], [13.385, 4.752, 9.641], [7.495, 2.189, 0.767], [11.827, 13.35, 4.841], [7.223, 3.807, 8.117], [10.85, 2.716, 12.156], [3.819, 8.361, 4.733], [13.017, 8.968, 12.032], [4.702, 1.509, 10.359], [5.183, 12.401, 4.55], [11.6, 9.853, 2.673], [8.379, 7.469, 8.411], [11.452, 11.896, 14.464], [0.328, 9.038, 2.423], [10.839, 4.739, 0.213], [14.384, 14.629, 8.246], [2.015, 11.603, 7.761], [8.955, 13.538, 1.776], [1.487, 13.631, 2.173], [7.62, 9.354, 3.013], [0.523, 10.823, 13.868], [7.222, 14.991, 7.773], [15.053, 4.154, 2.587], [13.968, 14.618, 12.485], [7.669, 0.892, 12.176], [0.266, 3.336, 12.91], [12.29, 7.902, 8.919], [0.786, 8.143, 9.025], [13.286, 13.127, 0.732], [5.149, 4.043, 13.3], [6.029, 10.951, 8.553], [10.324, 2.652, 3.021], [8.983, 14.674, 14.204], [14.853, 6.747, 15.071], [2.706, 4.149, 9.593], [2.603, 15.369, 6.083], [2.223, 0.02, 13.454], [12.024, 12.123, 9.583], [11.132, 1.211, 8.974], [2.696, 6.931, 12.665], [10.717, 1.066, 6.232], [7.187, 5.693, 4.217], [9.655, 6.363, 11.885], [3.239, 2.09, 1.151], [3.477, 4.267, 4.928], [14.173, 0.436, 3.626], [10.901, 4.979, 6.388], [3.883, 6.473, 1.401], [13.502, 10.591, 6.483], [2.305, 14.195, 10.949], [4.197, 11.226, 12.426], [12.353, 1.566, 15.297], [9.459, 10.984, 6.686], [8.534, 12.218, 10.967], [6.377, 1.41, 4.329], [5.415, 13.993, 0.775], [7.151, 6.545, 0.097], [4.022, 10.469, 1.34], [6.493, 8.096, 11.439], [14.267, 6.662, 5.482], [4.728, 7.049, 7.921], [15.21, 3.186, 6.892]]}}, "run_times": ["melt and quench on a learned NEP in LAMMPS, and an anneal on PET-MAD-S 1.6, 6 runs (98 to 102 atoms): 1,410 to 1,587 s each on 4 vCPUs (AMD EPYC).", "r²SCAN+rVV10 relaxation in VASP, 6 runs (98 to 102 atoms): 662 to 2,867 s each on 16 vCPUs (AMD EPYC, Intel Xeon).", "r²SCAN response to a field in VASP, with no result, 3 runs: 54 to 8,787 s each on 16 vCPUs (AMD EPYC, Intel Xeon).", "r²SCAN+rVV10 elastic constants in VASP, 6 runs (98 to 102 atoms): 839 to 1,548 s each on 16 vCPUs (AMD EPYC, Intel Xeon).", "HSE06 levels in VASP, 4 runs (98 to 102 atoms): 148 to 190 s each on 16 vCPUs (AMD EPYC, Intel Xeon).", "r²SCAN optical spectrum in VASP, 4 runs (98 to 102 atoms): 566 to 1,087 s each on 16 vCPUs (AMD EPYC).", "r²SCAN response to a field in VASP (102 atoms): 5,180 s on 16 vCPUs (Intel Xeon)."]}